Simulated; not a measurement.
{"formula": "CuAl2O4", "space_group": "I4_1/amd", "property": "effective masses", "method": {"name": "r²SCAN without spin–orbit coupling or phonons, as the bare bands' conductivity masses, averaged over each edge's carriers at 300 K", "program": "The DFT code and BoltzTraP2 26.3.1", "known_error": "We have no test on magnets, whose masses depend strongly on the functional."}, "notes": ["A carrier's mass is the harmonic mean over directions.", "The distance to the next band is the least at one k-point, among the states within 0.1 eV of the edge.", "The masses are averaged over magnetic domains.", "The moments are held in their order, which a real crystal may have lost at 300 K. Another order, even of nearly the same energy, can halve or double a heavy mass.", "The remaining notes are on the crystal's structure and ground state.", "r²SCAN can choose the wrong magnetic order, or give one to a crystal that really has none."], "caution": "Some of these results are doubtful; see the notes after them.", "values": {"electron_mass_mₑ": 2.5, "electron_masses_by_direction_mₑ": {"in the ab plane": 2.5, "along c": 2.6}, "electron_density_of_states_mass_mₑ": 2.1, "effective_density_of_conduction_states_at_300_K_per_cm3": 7.4e+19, "distance_to_the_next_conduction_band_of_its_spin_eV": 0.08, "hole_mass_mₑ": 1.7, "hole_masses_by_direction_mₑ": {"in the ab plane": 1.3, "along c": 3.8}, "hole_density_of_states_mass_mₑ": 4.7, "effective_density_of_valence_states_at_300_K_per_cm3": 2.6e+20, "distance_to_the_next_valence_band_of_its_spin_eV": 0.0}, "structure": {"origin_choice": 2, "cell": {"a": 5.853, "c": 7.624}, "sites": [["Cu", "4a", 0, 0.75, 0.125], ["Al", "8d", 0, 0, 0.5], ["O", "16h", 0, 0.0379, 0.2531]], "relaxed_in": "r²SCAN", "starting_structure": "a calculated one from the Open Quantum Materials Database"}, "ground_state": {"method": "r²SCAN", "program": "dft", "energy_above_hull_meV_per_atom": 65, "magnetic_order": "antiferromagnetic"}, "notes_on_the_results": {"notes": ["The gap of these bands, 0.48 eV, is well under HSE06's, 3.05, but HSE06 can overstate the gaps of such compounds, so either may be the nearer.", "The magnetic cell is twice as large as the crystal's primitive cell. That folds the bands, so the next band can be the same one, brought from another wavevector.", "The remaining notes are on the crystal's structure and ground state.", "Without a U, the gap in r²SCAN of a compound with moments on an open d shell can be several times too narrow."]}, "run_times": {"this_property": ["r²SCAN single point with band energies, 6 runs (28 atoms, 360 k-points, spin-polarised): from 19 s (bands at 50 k-points) to 46 s (bands at 320 k-points) on 16 vCPUs (AMD EPYC), summing to 3.9 min.", "BoltzTraP2, band interpolation and Boltzmann transport (28 atoms, 12 bands, 676 irreducible k-points): 20 s on 4 vCPUs (Intel Xeon).", "Together these used 63 vCPU-minutes."]}}